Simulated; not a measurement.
{"title": "Selective deposition: binding and first reactions of Ru(C₆H₆)(chd) [(benzene)(1,3-cyclohexadiene)ruthenium] on bare Cu(111)", "notation": "A star marks what is bound to the surface. C₆H₆ is benzene and chd is 1,3-cyclohexadiene.", "series": [{"series": "Selective deposition: Ru(C₆H₆)(chd) [(benzene)(1,3-cyclohexadiene)ruthenium] on each surface", "what_changes": "the surface"}, {"series": "Selective deposition: each precursor on bare Cu(111)", "what_changes": "the precursor"}], "method": {"slab": "The slab was cut from the bulk crystal, with 4 atomic layers. The lowest 2 are held at the bulk's places. For this record DFT relaxed all but the 32 held atoms of the slab's 64 (Cu₆₄), in a periodic cell of 10.07 by 10.07 Å at 120° (0.88 nm²) that is 27.5 Å high.", "dft": "Plane-wave PAW DFT, with a cutoff of 510 eV (around which the plane waves fade out), a 4×4 mesh of k-points shifted from Γ by 0.5 and 0.5 of a step, Gaussian smearing of 0.2 eV and a dipole correction. Each gas is one molecule in a box, at the same cutoff. Structures were converged on r²SCAN+rVV10's own forces, to 0.03 eV/Å unless a doubt says otherwise, by our optimiser, in which a learned potential only chooses the next point. Each energy is then a single point with a search for lower electronic states, magnetic ones included. The values in optB88-vdW, rev-vdW-DF2 and RPBE are such single points on r²SCAN+rVV10's structures, and not those methods' own minima or saddles. RPBE has no dispersion term, so can put a state that dispersion binds, as it does a large adsorbed molecule, far too high.", "search_for_poses": "Poses of the whole molecule were proposed by the learned potential PET-MAD-S 1.6.0 and another learned potential, from 240 starts and by brief heating. DFT relaxed 7 of the lowest. The bound state is the lowest that stayed whole, of those and of the reactions' own starts, and a lower one may exist.", "search_for_reactions": "The sorts of reaction were chosen by rule, from the molecule's groups and the face's sites. Each was searched with the potential PET-MAD (PET-MAD-S 1.6, learned from r²SCAN without spin), with D3(BJ) added, from many docked starts at a few sites of each kind and from the lowest poses, by climbing from half-made bonds and by driving them. DFT followed the likeliest paths of the likeliest sorts, going by their tops and by how firmly their products are held. A product is its own path's, where one was joined, and a lower one may lie at another site. A saddle has a negative curvature in DFT, and was followed down on both sides. No barrier was searched for between the gas, the bound state and a path's own start. A lower path, or another reaction altogether, may exist.", "warnings": "The optimiser's points go through the program's interface for dynamics, which can warn of a trajectory's energy whenever the search jumps to an unrelated structure. A real change of electronic state at a given structure shows against its single point, and is then listed as a doubt.", "states": "All of these are r²SCAN+rVV10's, unless a key names another method. An atom's number is its place in the cell, and a bonded neighbour is any atom within about 1.3 times the sum of the covalent radii, which at a saddle can be a mere contact. Energies count from the surface before the step, with any arriving gas far away. An imaginary wavenumber is from DFT's curvature along a direction that the optimiser's model gave, so its size is a lower limit. Where a molecule has no bound empty level, its LUMO is a state of its box. A d band's centre is taken from 10 eV below the Fermi level to 5 eV above. The dipole is the whole cell's, and is positive where its positive end is on top. Lists of vibrations hold the other atoms still, and so can give a smaller imaginary one. Positions are those of the molecule and the atoms that hold it, with the vacuum along +z."}, "known_errors": ["This method's transition states missed our check against measurements: r²SCAN+rVV10 put 18 of 19, mostly of small molecules on silicon and metals, lower against the gas than experiments do, and was off by 0.38 eV on average (76% of their mean size, or 3.7 decades in a rate at 250 °C), and rev-vdW-DF2 by 0.30 eV (59%). A second check judged r²SCAN+rVV10's mean errors by pass marks that we fixed beforehand. Its measurements are mostly of small molecules, and its desorptions mostly of weakly bound ones, near 200 K. The 55 free-energy barriers to desorption from metals were 22% off, mostly too high, which passes, but is no better than guessing one value for all (rev-vdW-DF2 was 30% off, mostly too low, and misses). Without Au and Ag r²SCAN+rVV10's error is 32%, which would miss. The 31 on bare oxides and graphite were 18% off, which passes (rev-vdW-DF2 was 29% off, and misses). The 20 prefactors of desorption were 1.5 decades off, mostly too high, which only just passes, but is no better than guessing one value for all. The 16 free-energy barriers to a first reaction on metals were 26% off, mostly too low, which misses (rev-vdW-DF2 was 26% off, mostly too low, and misses). The 14 free-energy barriers to a layer's decomposition on metals were 51% off, mostly too high, which misses, and is no better than guessing one value for all (rev-vdW-DF2 was 50% off, and misses). The worst was four times too high, in a perfect layer that left its fragments no free site, and 3 more layers gave no value. The 10 chances that a precursor reacts at a collision were 4.2 decades off, too high in 8, which misses, and is no better than guessing one value for all (rev-vdW-DF2 was 4.0 decades off, too high in 8, and misses). About half of those references are our estimates from the dose that saturates a face, whereas the calculation is for its best site. The 12 chances that H₂ or CH₄ reacts at a collision with a metal were 1.6 decades off, too high in 12, which passes (rev-vdW-DF2 was 1.0 decades off, too high in 10, and passes). The 43 full layers' densities were 27% off, which misses. On metals the outcome was right for 42 of 43 molecules that react on heating, and 18 of 27 that leave whole, which misses. Another 5 of its slowest cases hadn't ended. No rate was checked for a precursor of Mo, Ru or Hf, on a native oxide, or for any precursor on a layer.", "In r²SCAN+rVV10, 39 bound states moved by 0.02 eV on average (1% of the binding), and by 0.2 eV at most. The tops of 34 fastest reactions moved by 0.11 eV (11% of the barrier): four were lower by 0.1 to 0.5 eV, and three were higher, the worst by 0.8 and 1.2 eV. Once a slower reaction's top fell by 0.5 eV, which made it the fastest. Both searches share their potentials and their rules for sites, so they can miss the same path.", "Outside the rates, energies are electronic ones, extrapolated to no smearing, with no zero-point, thermal or entropy terms and no spin–orbit coupling. They hold for this slab and coverage, and the slab's size wasn't varied for this case.", "The face is one ideal slab, without steps, defects or impurities other than any that its description names, and it carries one such molecule in each cell.", "These are calculated steps on ideal slabs, and no forecast of whether or where a film grows, even where the methods agree. A rule that we built on such steps called 22 of 50 published cases of selective deposition rightly (44%), where always saying “no selectivity” gets 25."], "binding": {"value": {"quantity": "adsorption energy, which is negative where it binds. With its sign turned it's the barrier to desorption, if none lies in the way of adsorption", "eV": {"r²SCAN+rVV10": -0.95, "optB88-vdW": -0.81, "rev-vdW-DF2": -0.67, "RPBE": 0.54}, "agreement": "The slab's 3 methods with dispersion agree on the sign, and span 0.28 eV, or 29% of r²SCAN+rVV10's value. RPBE, without dispersion, has the opposite sign to r²SCAN+rVV10."}, "relaxed_poses_above_the_lowest_in_r²SCAN+rVV10_eV": "0.00, 0.01, 0.03, 0.04, 0.06, 0.14, 0.18. These are the relaxations' own energies, before any search for a lower magnetic state.", "held_by": "no bond or hydrogen bond, going by distances", "shortest_distances_Å": {"its C to the face's Cu": 2.81}, "states": {"the surface alone": {"bonded_neighbours_Å": {"Cu49": "9 Cu at 2.50 to 2.52", "Cu52": "9 Cu at 2.50 to 2.52"}, "bader_charges_e": {"Cu49": -0.03, "Cu52": -0.03}, "work_function_eV": 4.93, "d_band_centres_from_the_fermi_level_eV": {"Cu49": -2.64, "Cu52": -2.64}, "dipole_e_Å": 0.0}, "the free molecule": {"bonded_neighbours_Å": {"Ru65": "10 C at 2.13 to 2.24", "C67": "H73 1.08, C68 1.41, C66 1.42, Ru65 2.24", "C71": "H77 1.08, C70 1.41, C66 1.42, Ru65 2.24"}, "bader_charges_e": {"Ru65": 0.68, "C67": -0.08, "C71": -0.08}, "homo_lumo_gap_eV": {"r²SCAN+rVV10": 3.65}}, "the bound molecule": {"bonded_neighbours_Å": {"Cu49": "9 Cu at 2.50 to 2.55", "Cu52": "9 Cu at 2.50 to 2.55", "Ru65": "10 C at 2.13 to 2.25", "C67": "H73 1.08, C68 1.42, C66 1.42, Ru65 2.24", "C71": "H77 1.08, C70 1.42, C66 1.42, Ru65 2.25"}, "bader_charges_e": {"Cu49": 0.03, "Cu52": 0.03, "Ru65": 0.69, "C67": -0.11, "C71": -0.11, "sum over the atoms from the gas": 0.05}, "work_function_eV": 4.08, "dipole_e_Å": 0.42}}, "vibrations": {"method": "r²SCAN+rVV10, harmonic, with imaginary wavenumbers written as negative", "moving_atoms": "C12H14Ru", "zero_point_energy_less_the_reactants_eV": -0.01, "wavenumbers_per_cm": [3184, 3171, 3169, 3161, 3157, 3156, 3149, 3146, 3105, 3103, 3054, 3032, 2985, 2970, 1497, 1495, 1490, 1479, 1449, 1449, 1444, 1441, 1421, 1385, 1346, 1339, 1332, 1272, 1260, 1198, 1153, 1151, 1147, 1137, 1122, 1078, 1039, 1019, 1014, 1012, 1003, 1000, 969, 945, 937, 922, 909, 904, 886, 863, 862, 852, 838, 831, 807, 798, 644, 613, 613, 591, 573, 529, 452, 425, 417, 381, 373, 369, 354, 309, 229, 150, 113, 103, 41, 37, 30, 30, 16, 12, 8]}, "positions_Å": "Cu49 -0.01 5.84 12.15; Cu52 1.27 3.63 12.15; Ru65 0.07 4.41 16.69; C66 1.31 5.11 15.03; C67 0.09 5.83 14.96; C68 -1.14 5.13 14.99; C69 -1.17 3.71 14.99; C70 0.06 3.00 14.99; C71 1.30 3.69 14.96; H72 2.26 5.64 15.05; H73 0.10 6.92 15.00; H74 -2.07 5.69 15.03; H75 -2.12 3.18 15.03; H76 0.05 1.92 15.04; H77 2.23 3.13 15.00; C78 -1.08 2.93 19.10; C79 -1.81 4.28 19.09; C80 -0.99 5.32 18.34; C81 0.42 5.41 18.55; C82 1.09 4.16 18.55; C83 0.24 3.03 18.35; H84 -0.89 2.59 20.13; H85 -1.69 2.15 18.63; H86 -2.78 4.18 18.60; H87 -2.00 4.63 20.11; H88 -1.51 6.25 18.14; H89 0.96 6.35 18.57; H90 2.18 4.09 18.58; H91 0.73 2.08 18.16"}, "reactions": [{"sort": "scission of one of its C–H bonds", "equation": "Ru(C₆H₆)(chd) → C₁₂H₁₃Ru* + H*, by C–H scission", "reacting_bonds": {"where_the_path's_search_began": "at a C bonded to two C, one H and one Ru, with the molecule's H brought to a Cu atom bonded to nine Cu, and its C to a Cu atom bonded to nine Cu", "bonds_to_break": ["C81–H89"], "pairs_that_the_search_drew_together": ["H89–Cu54", "C81–Cu49"]}, "outcome": "One saddle was found on the path. The product has a lower form, which a learned potential found and DFT relaxed, and the way to it wasn't calculated. The reaction energy is that form's.", "values": [{"quantity": "barrier, from the bound molecule to the highest saddle", "eV": {"r²SCAN+rVV10": 0.93, "optB88-vdW": 1.04, "rev-vdW-DF2": 0.98, "RPBE": 1.31}, "agreement": "The slab's 3 methods with dispersion span 0.11 eV, or 12% of r²SCAN+rVV10's value."}, {"quantity": "energy of the highest saddle, from the reactants apart", "eV": {"r²SCAN+rVV10": -0.02, "optB88-vdW": 0.23, "rev-vdW-DF2": 0.31, "RPBE": 1.86}, "agreement": "The slab's 3 methods with dispersion lie on both sides of zero, and span 0.33 eV."}, {"quantity": "reaction energy with all the products on the surface, from the reactants apart", "eV": {"r²SCAN+rVV10": -1.02, "optB88-vdW": -0.52, "rev-vdW-DF2": -0.47, "RPBE": 1.37}, "agreement": "The slab's 3 methods with dispersion agree on the sign, and span 0.55 eV, or 54% of r²SCAN+rVV10's value. RPBE, without dispersion, has the opposite sign to r²SCAN+rVV10."}], "states": [{"state": "the path's start", "is": "a minimum", "energy_eV": -0.83, "lengths_Å": {"C81–H89": 1.11, "H89–Cu54": 1.95, "C81–Cu49": 3.7}, "bonded_neighbours_Å": {"Cu49": "9 Cu at 2.50 to 2.53", "Cu54": "9 Cu at 2.50 to 2.57", "C81": "H89 1.11, C82 1.43, C80 1.44, Ru65 2.10", "H89": "C81 1.11"}, "bader_charges_e": {"Cu49": -0.02, "Cu54": 0.07, "C81": -0.21, "H89": 0.01, "sum over the atoms from the gas": 0.02}, "work_function_eV": 3.7, "dipole_e_Å": 0.6}, {"state": "the saddle", "is": "a saddle", "energy_eV": -0.02, "lengths_Å": {"C81–H89": 1.78, "H89–Cu54": 1.65, "C81–Cu49": 3.23}, "imaginary_wavenumber_per_cm": 784, "bonded_neighbours_Å": {"Cu49": "9 Cu at 2.50 to 2.54", "Cu54": "H89 1.65, C81 1.99, 9 Cu at 2.52 to 2.58", "C81": "C82 1.43, C80 1.44, Cu54 1.99, Ru65 2.15", "H89": "Cu54 1.65, Cu59 1.85, Cu55 1.86"}, "bader_charges_e": {"Cu49": 0.0, "Cu54": 0.18, "C81": -0.32, "H89": -0.12, "sum over the atoms from the gas": -0.23}, "work_function_eV": 3.61, "dipole_e_Å": 0.64, "other_bonds_since_the_reactants": "Cu55–H89 and Cu59–H89 formed"}, {"state": "the path's end", "is": "a minimum", "energy_eV": -0.86, "lengths_Å": {"C81–H89": 3.12, "H89–Cu54": 1.75, "C81–Cu49": 2.16}, "bonded_neighbours_Å": {"Cu49": "C81 2.16, 9 Cu at 2.52 to 2.56", "Cu54": "H89 1.75, C81 2.06, 9 Cu at 2.51 to 2.71", "C81": "C82 1.46, C80 1.47, Cu54 2.06, Cu49 2.16, Cu53 2.34, Ru65 2.15", "H89": "Cu55 1.67, Cu59 1.71, Cu54 1.75"}, "bader_charges_e": {"Cu49": 0.13, "Cu54": 0.25, "C81": -0.47, "H89": -0.3, "sum over the atoms from the gas": -0.59}, "work_function_eV": 3.4, "dipole_e_Å": 0.75, "other_bonds_since_the_reactants": "Cu53–C81, Cu54–C81, Cu55–H89 and Cu59–H89 formed"}, {"state": "the settled product", "bonded_neighbours_Å": {"Cu49": "C81 2.31, 9 Cu at 2.49 to 2.58", "Cu54": "C81 2.02, 9 Cu at 2.52 to 2.64", "C81": "C82 1.46, C80 1.47, Cu54 2.02, Cu50 2.17, Cu49 2.31, Ru65 2.15", "H89": "Cu60 1.73, Cu59 1.73, Cu55 1.73"}, "bader_charges_e": {"Cu49": 0.15, "Cu54": 0.16, "C81": -0.47, "H89": -0.31}, "work_function_eV": 3.26, "dipole_e_Å": 0.82}], "vibrations_at_its_top": {"method": "r²SCAN+rVV10, harmonic, with imaginary wavenumbers written as negative", "moving_atoms": "C12H14Ru", "zero_point_energy_less_the_reactants_eV": -0.24, "wavenumbers_per_cm": [3194, 3181, 3171, 3166, 3118, 3113, 3097, 3082, 3047, 3027, 2968, 2948, 2912, 1522, 1514, 1481, 1460, 1460, 1458, 1403, 1395, 1381, 1353, 1348, 1321, 1258, 1248, 1231, 1179, 1172, 1158, 1156, 1148, 1129, 1082, 1027, 1023, 1021, 1013, 1009, 987, 982, 962, 939, 929, 918, 900, 886, 861, 857, 852, 826, 799, 792, 642, 630, 620, 600, 586, 575, 531, 441, 436, 428, 394, 387, 364, 351, 314, 240, 181, 117, 112, 108, 101, 69, 24, 20, 16, 15, -787]}, "positions_Å": {"the saddle": "Cu49 -0.02 5.81 12.14; Cu54 1.24 7.98 12.24; Cu55 -0.01 10.20 12.16; Cu59 2.50 10.21 12.14; Ru65 1.39 9.15 15.95; C66 0.13 10.82 16.80; C67 0.82 11.30 15.67; C68 2.23 11.22 15.61; C69 2.94 10.58 16.65; C70 2.26 10.05 17.77; C71 0.84 10.17 17.83; H72 -0.95 10.87 16.84; H73 0.27 11.75 14.84; H74 2.76 11.58 14.73; H75 4.02 10.45 16.56; H76 2.80 9.54 18.56; H77 0.31 9.72 18.66; C78 1.64 6.17 16.60; C79 2.81 6.41 15.65; C80 2.59 7.72 14.91; C81 1.34 7.87 14.22; C82 0.21 7.63 15.06; C83 0.56 7.21 16.39; H84 1.21 5.16 16.45; H85 1.97 6.21 17.64; H86 3.76 6.45 16.19; H87 2.91 5.59 14.92; H88 3.48 8.14 14.42; H89 1.26 9.33 13.20; H90 -0.81 7.82 14.72; H91 -0.27 7.17 17.10", "the settled product": "Cu49 -0.02 5.81 12.17; Cu50 -1.27 8.00 12.19; Cu54 1.27 7.98 12.33; Cu55 0.00 10.24 12.13; Cu59 2.51 10.20 12.18; Cu60 -3.78 3.64 12.20; Ru65 1.32 7.75 15.52; C66 2.06 8.03 17.58; C67 2.28 9.24 16.86; C68 3.05 9.22 15.68; C69 3.59 8.00 15.22; C70 3.30 6.79 15.88; C71 2.54 6.80 17.08; H72 1.44 8.04 18.47; H73 1.84 10.16 17.21; H74 3.22 10.13 15.12; H75 4.20 7.98 14.32; H76 3.65 5.85 15.45; H77 2.32 5.88 17.60; C78 -1.44 6.77 16.41; C79 -1.02 5.69 15.42; C80 0.16 6.18 14.61; C81 0.03 7.42 13.83; C82 -0.52 8.45 14.71; C83 -0.76 8.07 16.06; H84 -2.53 6.91 16.41; H85 -1.17 6.49 17.43; H86 -0.76 4.76 15.93; H87 -1.85 5.44 14.74; H88 0.80 5.39 14.20; H89 1.25 10.91 13.13; H90 -0.58 9.49 14.38; H91 -0.94 8.89 16.75"}}], "other_sorts_that_were_searched": [{"sort": "scission of its Ru–C₆H₆ bond", "equation": "Ru(C₆H₆)(chd) → Ru(chd)* + C₆H₆*", "outcome": "DFT followed it, but its top, its product or its rate was unsound, so its values are left out. As calculated it wasn't clearly faster than those that are given, though it might be."}, {"sort": "scission of its Ru–chd bond", "equation": "Ru(C₆H₆)(chd) → Ru(C₆H₆)* + chd*", "outcome": "In DFT its product fell back, with no barrier."}], "rates": {"about": "Rates are by transition-state theory, from each named method's energies on r²SCAN+rVV10's structures, with a value for each temperature. The spread is the range of the methods' logarithms. rev-vdW-DF2 and optB88-vdW are close kin, so their agreement shows little. Gases are ideal, with their translation, rigid rotation, symmetry number and spin. Calculated vibrations are r²SCAN+rVV10's harmonic ones, of the whole molecule and of the surface's light atoms that it engages. A small imaginary one counts as real, and any under 50 cm⁻¹ is raised to that. Every site is taken to cover 0.2 nm², to match the calculated one, to ignore its neighbours and to trap each molecule that strikes it while it's empty. Desorption follows from that by detailed balance. “At once” marks a constant over kT/h, about 10¹³ s⁻¹, where this theory fails and no spread is given. A reaction's rate is how fast an unreacted site is converted for good, if that were its only reaction. A product can fall back until its by-product leaves, or until a further step uses it up, which is assumed to take a second. Only the time that a site spends unreacted is counted, so a rate can exceed that step's. An H atom that splits off an arriving molecule on a metal is assumed not to return. The rate includes the wait for a molecule, so it can't exceed the collisions, and methods that all reach that limit may still differ on the barrier. Tunnelling, other conformers and a weakly bound molecule's free gliding are left out, so the spread isn't the whole error. These are single steps on an ideal face, and not rates of growth.", "celsius": [150, 250, 350, 450], "gas_pressure_Pa": 10, "log10_collisions_with_a_site_per_second": [4.2, 4.2, 4.1, 4.1], "the_whole_molecule": {"vibrations": "calculated", "entropy_of_adsorption_J_per_mol_K_at_250_C_and_1_bar": -174, "desorption": {"log10_prefactor_per_second_at_250_C": 17.0, "arrhenius_activation_energy_eV_at_250_C": {"r²SCAN+rVV10": 0.85, "rev-vdW-DF2": 0.58, "optB88-vdW": 0.71}, "log10_rate_constant_per_second": {"r²SCAN+rVV10": [6.9, 8.8, 10.1, 11.0], "rev-vdW-DF2": [10.2, 11.5, 12.4, 13.0], "optB88-vdW": [8.6, 10.2, 11.3, 12.0], "spread": [3.3, 2.7, 2.3, 2.0]}}, "log10_share_of_sites_taken_if_it_did_not_react": {"r²SCAN+rVV10": [-2.7, -4.7, -6.0, -7.0], "rev-vdW-DF2": [-6.0, -7.3, -8.3, -8.9], "optB88-vdW": [-4.4, -6.0, -7.2, -8.0], "spread": [3.3, 2.6, 2.3, 1.9]}}, "reactions": [{"equation": "Ru(C₆H₆)(chd) → C₁₂H₁₃Ru* + H*, by C–H scission", "note": "By r²SCAN+rVV10 at 150 °C its H could return within a second, so its rate holds only if that H is carried off.", "vibrations": "calculated", "over_its_transition_state_from_the_bound_molecule": {"log10_prefactor_per_second_at_250_C": 12.6, "arrhenius_activation_energy_eV_at_250_C": {"r²SCAN+rVV10": 0.74, "rev-vdW-DF2": 0.79, "optB88-vdW": 0.85}, "log10_rate_constant_per_second": {"r²SCAN+rVV10": [3.8, 5.5, 6.6, 7.5], "rev-vdW-DF2": [3.2, 5.0, 6.2, 7.1], "optB88-vdW": [2.6, 4.5, 5.8, 6.8], "spread": [1.2, 1.0, 0.8, 0.7]}}, "log10_reverse_rate_constant_per_second": {"r²SCAN+rVV10": [1.9, 4.1, 5.6, 6.7], "rev-vdW-DF2": [4.5, 6.2, 7.4, 8.2], "optB88-vdW": [4.8, 6.5, 7.6, 8.4], "spread": [2.9, 2.4, 2.0, 1.7]}, "log10_chance_that_a_colliding_molecule_reacts_before_it_leaves": {"r²SCAN+rVV10": [-3.0, -3.3, -3.5, -3.6], "rev-vdW-DF2": [-6.9, -6.5, -6.1, -5.8], "optB88-vdW": [-6.0, -5.7, -5.5, -5.3], "spread": [3.9, 3.2, 2.6, 2.2]}, "log10_rate_per_site_per_second": {"r²SCAN+rVV10": [1.2, 0.8, 0.6, 0.5], "rev-vdW-DF2": [-2.7, -2.3, -2.0, -1.7], "optB88-vdW": [-1.8, -1.6, -1.4, -1.2], "spread": [3.9, 3.1, 2.6, 2.2]}}]}, "run_times": ["placing of the adsorbate's starts, by geometry alone: 6 s on 4 vCPUs (Intel Xeon).", "relaxations with a learned potential, and not DFT, 2 runs (91 atoms): 1 to 35 s each on one shared H100.", "anneals by molecular dynamics, and relaxations with a learned potential, and not DFT, 3 runs (91 atoms): 44 to 55 s each on one shared H100.", "search for poses with the learned potential PET-MAD-S 1.6.0 and D3 (91 atoms): 1,158 s on 16 vCPUs (AMD EPYC).", "r²SCAN+rVV10 relaxation, with the learned potential PET-MAD choosing the steps, 10 runs (64 to 91 atoms): 88 to 624 s each on 16 vCPUs (AMD EPYC, Intel Xeon).", "r²SCAN+rVV10 single point, with a search for lower electronic states, 15 runs (64 to 91 atoms): 512 to 3,505 s each on 16 vCPUs (AMD EPYC, Intel Xeon).", "r²SCAN+rVV10 relaxation of a molecule in the DFT code, with the learned potential PET-MAD choosing the steps (27 atoms): 37 s on 16 vCPUs (AMD EPYC).", "r²SCAN+rVV10 single point of a molecule in the DFT code, with a search for lower electronic states (27 atoms): 48 s on 16 vCPUs (AMD EPYC).", "search for the step's paths with the learned potential PET-MAD and D3(BJ), 3 runs (91 atoms): 1,721 to 12,895 s each on 16 vCPUs (AMD EPYC).", "r²SCAN+rVV10 search for saddles and their ends in the DFT code, with the learned potential PET-MAD choosing the steps, 5 runs (91 atoms): 2,922 to 38,331 s each on 16 vCPUs (AMD EPYC, Intel Xeon).", "r²SCAN+rVV10 search for saddles and their ends in the DFT code, with the learned potential PET-MAD choosing the steps, 3 runs (91 atoms): 10,630 to 55,598 s each on 32 vCPUs (AMD EPYC, Intel Xeon).", "r²SCAN+rVV10 single point, with a search for lower electronic states, 8 runs (91 atoms): 362 to 699 s each on 32 vCPUs (AMD EPYC, Intel Xeon).", "rev-vdW-DF2 single point, with a search for lower electronic states, 4 runs (64 to 91 atoms): 217 to 736 s each on 16 vCPUs (AMD EPYC, Intel Xeon).", "optB88-vdW single point, with a search for lower electronic states, 4 runs (64 to 91 atoms): 224 to 1,002 s each on 16 vCPUs (AMD EPYC).", "RPBE single point, with a search for lower electronic states, 4 runs (64 to 91 atoms): 202 to 830 s each on 16 vCPUs (AMD EPYC, Intel Xeon).", "rev-vdW-DF2 single point of a molecule in the DFT code, with a search for lower electronic states (27 atoms): 34 s on 16 vCPUs (AMD EPYC).", "optB88-vdW single point of a molecule in the DFT code, with a search for lower electronic states (27 atoms): 21 s on 16 vCPUs (AMD EPYC).", "RPBE single point of a molecule in the DFT code, with a search for lower electronic states (27 atoms): 19 s on 16 vCPUs (AMD EPYC).", "rev-vdW-DF2 single points on 3 structures in the DFT code, with a search for lower electronic states (91 atoms): 1,571 s on 16 vCPUs (AMD EPYC).", "optB88-vdW single points on 3 structures in the DFT code, with a search for lower electronic states (91 atoms): 1,572 s on 16 vCPUs (AMD EPYC).", "RPBE single points on 3 structures in the DFT code, with a search for lower electronic states (91 atoms): 1,518 s on 16 vCPUs (AMD EPYC).", "search for the lowest product with the learned potential PET-MAD and D3(BJ) (91 atoms): 468 s on 16 vCPUs (AMD EPYC).", "r²SCAN+rVV10 search near a path's top in the DFT code, with the learned potential PET-MAD choosing the steps (91 atoms): 1,315 s on 16 vCPUs (AMD EPYC).", "r²SCAN+rVV10 relaxation, with the learned potential PET-MAD choosing the steps (91 atoms): 549 s on 32 vCPUs (AMD EPYC).", "rev-vdW-DF2 single point, with a search for lower electronic states (91 atoms): 265 s on 32 vCPUs (AMD EPYC).", "optB88-vdW single point, with a search for lower electronic states (91 atoms): 196 s on 32 vCPUs (AMD EPYC).", "RPBE single point, with a search for lower electronic states (91 atoms): 250 s on 32 vCPUs (AMD EPYC).", "r²SCAN+rVV10 force constants by finite differences in the DFT code, 7 runs (27 to 91 atoms): 958 to 10,671 s each on 16 vCPUs (AMD EPYC, Intel Xeon)."]}